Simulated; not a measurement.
{"formula": "BaSiO3", "space_group": "P2_12_12_1", "property": "point defect", "of": {"defect": "Fe on Si's site"}, "method": {"name": "HSE06 supercell at one k-point, with the atoms relaxed from where r²SCAN left them after a search in PBEsol, and corrected for its size", "program": "VASP 6.6.1, with our DFT code for the band gap and the permittivities, and pydefect 0.10.1 for the correction", "known_error": "Twelve levels of V to Ni in five semiconductors, none an oxide or halide, lay 0.2 eV too near the valence band on average and up to 0.75; those tests had no relaxation in the hybrid."}, "notes": ["Charges from +2 to −4 were calculated, in a supercell of 80 atoms whose images lie 10.8 Å apart. There, at one mean-value k-point, away from Γ, VASP relaxed 62 defect structures with PBEsol, and then, with r²SCAN, the best at each charge that the defect held. A relaxation stops, often at its first step in the second functional, once it is predicted to gain under 4 meV more in the first or 8 meV in the second, and that gain is counted. One that runs out of steps may have up to 50 meV left. The size correction (after Kumagai and Oba) uses a static permittivity of 10.3 to 16.2 by axis.", "The remaining notes are on the crystal's structure and ground state.", "A real form can lie above another if it is made at high pressure or temperature. DFT can also misrank two forms, as r²SCAN puts rutile above anatase, and hcp Co above bcc.", "The gap in r²SCAN is typically 20 to 30% too narrow, by our tests."], "caution": "Some of these results are doubtful; see the notes after them.", "values": {"stable_charges": null, "transition_levels": null}, "structure": {"cell": {"a": 4.589, "b": 5.618, "c": 12.475}, "sites": [["Ba", "4a", 0.229, 0.1867, 0.1426], ["Si", "4a", 0.1759, 0.8004, 0.9266], ["O", "4a", 0.1771, 0.2794, 0.5434], ["O", "4a", 0.2408, 0.0762, 0.904], ["O", "4a", 0.2436, 0.6141, 0.8329]], "relaxed_in": "r²SCAN", "starting_structure": "a calculated one from the Materials Project"}, "ground_state": {"method": "r²SCAN", "program": "our DFT code", "energy_above_hull_meV_per_atom": 15, "magnetic_order": "none"}, "notes_on_the_results": {"notes": ["VASP then relaxed the perfect cell and seven of the defect's structures in HSE06, on the same lattice. The perfect cell's atoms moved by up to 0.03 Å, which gained 0.03 eV, and the defect's structures were given the same moves beforehand. The valence-band top is the perfect cell's highest level, moved by r²SCAN's step from its k-point to the true top. The gap of 6.39 eV is HSE06's by our DFT code on r²SCAN's structure, plus the 0.01 eV by which relaxing widened it at the cell's k-point.", "With r²SCAN, VASP also ran the states that are stable or nearly so in a larger supercell, of 160 atoms whose images lie 14.5 Å apart, but not every run there finished and came to rest. So they all keep the first cell's energies.", "Its levels in HSE06 aren't settled, since not every run finished soundly.", "Counting from the valence-band top, the study from r²SCAN's energies, in HSE06's gap of 6.38 eV on r²SCAN's structure, has (+2/+1) at 0.49 eV; (+1/0) at 1.37 eV; (0/−1) at 2.65 eV; (−1/−2) at 5.11 eV; (−2/−3) at 6.22 eV.", "These further numbers aren't settled. By HSE06's own states, at +1, 0, −1, −2 and −3, (+1/0) lies 0.67 eV above the valence-band top, (0/−1) lies 2.07 eV above the valence-band top and (−1/−2) lies 1.54 eV below the conduction-band bottom.", "The remaining notes are on the crystal's structure and ground state.", "The crystal lies 15 meV per atom above another structure of this formula, one from the Materials Project in space group C2/c."]}, "run_times": {"this_property": ["Our DFT code, r²SCAN single point (20 atoms, 32 k-points): 8 s on 4 vCPUs (AMD EPYC 9R45).", "Our DFT code, HSE06 single point with band energies (20 atoms, 18 k-points, bands at 7 k-points): 71 s on 16 vCPUs (AMD EPYC 9R45).", "Our DFT code, r²SCAN single point with band energies (20 atoms, 64 k-points, bands at 4 k-points): 16 s on 4 vCPUs (Intel Xeon 6975P-C).", "Our DFT code, r²SCAN DFPT Γ-point phonons, permittivity and Born charges with their ground state (20 atoms, 32 k-points, further k-points of its own for the field's response): 47 s on 16 vCPUs (AMD EPYC).", "pydefect, finite-size charge corrections, 66 runs: 2 to 6 s each on 4 vCPUs, summing to 3.5 min.", "Its runs, timed or not, include those on the perfect crystal, and the semilocal search for the defect's structures."]}}